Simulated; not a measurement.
{"formula": "NdAuSb", "space_group": "P6_3/mmc", "property": "optical response and colour of a metal", "method": {"name": "r²SCAN", "program": "our DFT code", "known_error": "In our tests on 21 metals, its reflectance near 633 nm missed the measured one by 4 percentage points in the median, but by 19 to 28 in copper, TiN and AuAl₂, and in an earlier test by 38 in VN."}, "notes": ["The spectrum is that of independent particles, without local fields or spin–orbit coupling. The free electrons' damping isn't calculated, but taken as 0.1 eV. The transitions between bands are smeared by 0.1 eV, and their lifetimes, which would smooth peaks and dips, are left out.", "A reflectance is a flat surface's at normal incidence, and the colour is that of its mirror reflection in daylight. They and ε are means over polarisations. The film is free-standing and has that mean ε, and the sunlight is AM1.5G. The sphere is far smaller than the wavelength, and a value for a range is a mean over photon energy. The dip is the lowest clear local minimum from 390 to 750 nm, and its place is only rough.", "r²SCAN puts the filled d bands of Au too high, so any transitions from them begin too low, in a true metal by some tenths of an eV. The 4f electrons of Nd are held in the core, so every transition from or to them is missing.", "The remaining notes are on the crystal's structure and ground state.", "Nd is calculated as trivalent, with its 4f electrons held in the core, so their moment and levels are left out. Its PAW file is pslibrary's, regenerated with an added f projector that was set by agreement with VASP.", "The ground state's values with spin–orbit coupling are our DFT code's without it, plus the changes that VASP finds in r²SCAN, since our DFT code can't add it with our PAW files that hold 4f electrons in the core."], "caution": "Some of these results are doubtful; see the notes after them.", "structure": {"cell": {"a": 4.621, "c": 16.819}, "sites": [["Nd", "2a", 0, 0, 0], ["Nd", "2b", 0, 0, 0.25], ["Au", "4f", "1/3", "2/3", 0.1618], ["Sb", "4f", "1/3", "2/3", 0.6103]], "relaxed_in": "r²SCAN", "starting_structure": "a measured one from the Crystallography Open Database"}, "values": {"unscreened_plasma_energy_of_free_electrons_eV": null, "polarisation_of_plasmon_and_onset": "none, as they are those of the mean ε", "lowest_plasmon_eV": null, "interband_onset_eV": null, "reflectance_percent": {"450 nm": 47, "550 nm": 55, "633 nm": 51, "650 nm": 51}, "permittivity_at_633_nm": {"ε1": 9.2, "ε2": 22}, "dip_in_reflectance": {"wavelength_nm": 670, "reflectance_percent": 51}, "interband_ε2": {"0.5 eV": 15, "0.75 eV": 15, "1 eV": 32, "1.25 eV": 25, "1.5 eV": 24, "2 eV": 22, "3 eV": 13, "5 eV": 8.7}, "colour_CIELAB": {"L*": 78, "a*": -5, "b*": 7, "C*": 8}, "sunlight_absorbed_by_an_opaque_piece_percent": 48, "daylight_through_a_10_nm_film_percent": 20, "width_of_hyperbolic_range_eV": 0.0, "absorption_of_a_small_sphere_in_water_um2_per_um3": {"400 to 700 nm": 14, "700 to 1350 nm": 3.7}, "mean_interband_ε2_from_800_to_2500_nm": 22}, "ground_state": {"method": "r²SCAN", "program": "our DFT code", "energy_above_hull_meV_per_atom": 2, "magnetic_order_without_4f_moments": "none"}, "notes_on_the_results": {"notes": ["In this method it is a semimetal, whose few free carriers depend on how the Fermi level is smeared. Their plasma energy comes out about 0.9 eV (1.0 across c and 0.8 along c), which is too rough to count as a value, and the plasmon gets none either.", "Up to 8 eV, the mean ε₂ of the transitions between bands has a local peak of 32 at 1.0 eV. It is already over 1 at 0.3 eV, the lowest energy that is looked at, so no onset is given.", "At 633 nm, depending on the polarisation, it reflects 48% across c and 56% along c, a contrast of 8 points.", "The absorption of a small sphere of it in water has no strong, clear peak between 0.5 and 5 eV, but rises to 56 μm² per μm³ by 5 eV. The sphere's plasmon needs ε₁ near −3.5 and a small ε₂.", "From 3.32 eV to 4.26 eV, ε₁ is negative for one polarisation and positive for another, and that is the widest of several such stretches. But to count as hyperbolic it has to be larger in size than ε₂ in both, and no such range is 0.05 eV wide. Within that stretch it comes nearest at 3.84 eV, where ε is −1.3 + 12i across c and 2.7 + 10i along c.", "The remaining notes are on the crystal's structure and ground state.", "The ground state's bands, in r²SCAN, touch or overlap only slightly, and that functional can close a real gap."]}, "run_times": {"this_property": ["Our DFT code, r²SCAN single point with independent-particle optics (12 atoms, 300 k-points, 106 empty bands): 46 min on 4 vCPUs (AMD EPYC)."]}}